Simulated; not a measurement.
{"formula": "BaZnO2", "space_group": "P3_121", "property": "point defect", "of": {"defect": "La on Ba's site"}, "method": {"name": "HSE06 supercell at one k-point, with the atoms held where r²SCAN left them after a search in PBEsol, and corrected for its size", "program": "VASP 6.6.1, with our DFT code for the band gap and the permittivities, and pydefect 0.10.1 for the correction", "known_error": "Twenty donors' levels were 0.13 eV from measured ones on average, but the eight deeper than 0.1 eV were 0.3 off and the worst 1.2."}, "notes": ["Charges from +1 to −1 were calculated, in a supercell of 72 atoms whose images lie 10.2 Å apart. There, at one mean-value k-point, away from Γ, VASP relaxed eight defect structures with PBEsol, and then, with r²SCAN, the best at each charge that the defect held. A relaxation stops, often at its first step in the second functional, once it is predicted to gain under 4 meV more in the first or 8 meV in the second, and that gain is counted. One that runs out of steps may have up to 50 meV left. The size correction (after Kumagai and Oba) uses a static permittivity of 13.2 to 14.4 by axis.", "Where La has a partly filled d or f shell, its levels are less sure, since its structures and spins are r²SCAN's, and a hybrid too can misplace such a shell.", "A DX centre isn't ruled out, since the search has missed that deep state of charge −1 in other such donors. Only the nearest neighbours are listed, so longer bonds may be left out.", "The remaining notes are on the crystal's structure and ground state.", "The gap in r²SCAN is typically 20 to 30% too narrow, by our tests."], "caution": "Some of these results are doubtful; see the notes after them.", "structure": {"cell": {"a": 5.88, "c": 6.729}, "sites": [["Ba", "3a", 0.3458, 0, "1/3"], ["Zn", "3b", 0.4162, 0, "5/6"], ["O", "6c", 0.1269, 0.7035, 0.9592]], "relaxed_in": "r²SCAN", "starting_structure": "a measured one from the Crystallography Open Database"}, "values": {"host_band_gap_eV": 3.94, "stable_charges": [1, 0], "transition_levels": [{"charges": "+1/0", "above_valence_band_eV": 3.91, "below_conduction_band_eV": 0.03, "kind": "shallow donor"}]}, "ground_state": {"method": "r²SCAN", "program": "our DFT code", "energy_above_hull_meV_per_atom": 0, "magnetic_order": "none"}, "notes_on_the_results": {"notes": ["VASP then ran HSE06 on two of the defect's structures and on the perfect cell, with the atoms held. Those are the states that were stable in r²SCAN or might become so, and the hybrid hasn't tested any other charge. The valence-band top is the perfect cell's highest level, moved by r²SCAN's step from its k-point to the true top, and the gap of 3.9 eV is HSE06's by our DFT code.", "As the Fermi level rises through the gap, the defect's charge goes from +1 to 0. (+1/0) is shallow: no deeper state of its electron was found, and a hydrogen-like model with a calculated band mass of 0.39 free-electron masses binds it by roughly 0.029 eV. No negative state was found to be stable in the gap.", "Counting from the valence-band top, the study from r²SCAN's energies, in the same gap, has (+1/0) shallow, about 0.029 eV from the conduction-band bottom by a hydrogen-like model.", "At a charge of +1, it has 6 O at 2.41 to 2.81 Å and 2 Zn at 3.15 Å, where Ba had 6 O at 2.66 to 2.96 Å and 2 Zn at 3.19 Å.", "In HSE06 some of the charge is in a band at a charge of 0, so that state is left out.", "These further numbers aren't settled. A state at a charge of 0 isn't counted, since some of the charge is in a band. If it is counted, then by HSE06's own states, at +1 and 0, (+1/0) lies 0.18 eV inside the conduction band. The energy of so spread an electron depends on the cell. At its one k-point, the perfect crystal's lowest empty level lies 0.54 eV above the conduction-band bottom, and the electron gains up to 0.11 eV by exchange with itself.", "A shallow level's depth isn't the hybrid's own, since the model takes its mass and permittivity from the study in r²SCAN. HSE06 often makes so wide a gap too narrow, by a few tenths of an eV or, in the widest, by over 2 eV, so levels may lie further from one edge or both than is given, and one just inside the true gap may be missed."]}, "run_times": {"this_property": ["Our DFT code, r²SCAN single point (12 atoms, 4×4×4 k-mesh): 11 s on 4 vCPUs (Intel Xeon Platinum 8488C).", "Our DFT code, HSE06 single point with band energies (12 atoms, 4×4×4 k-mesh, bands at 1 k-point): 26 s on 16 vCPUs (AMD EPYC).", "Our DFT code, r²SCAN single point with band energies (12 atoms, 5×5×5 k-mesh, bands at 4 k-points): 8 s on 4 vCPUs (AMD EPYC 9R45).", "Our DFT code, r²SCAN DFPT Γ-point phonons, permittivity and Born charges with their ground state (12 atoms, 100 k-points, 100-point k-mesh for the density and further k-points of its own for the field's response): 86 s on 4 vCPUs (AMD EPYC 9R45).", "pydefect, finite-size charge corrections, 8 runs: 2 to 3 s each on 4 vCPUs, summing to 19 s.", "Its runs, timed or not, include those on the perfect crystal, and the semilocal search for the defect's structures."]}}